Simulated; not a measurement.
{"formula": "Sc6Sb5Se", "space_group": "C2/m", "property": "orbital make-up of the electronic states", "method": {"name": "r²SCAN, with Löwdin's projections of the states", "program": "our DFT code", "known_error": "In our tests on 61 crystals, our DFT code and VASP agreed within 0.05 eV on a centre and 1 point on a share nine times in ten, but another choice of orbitals often changes a share by 10 to 60% of itself, and typically moves a centre by 0.1 eV, or by 0.3 for an early metal's d and 0.7 for a metal's p."}, "notes": ["Our DFT code projects the states on free atoms' orbitals, made orthogonal by Löwdin's method, and our own script averages over energy, so counts and shares are approximate.", "A shell's centre is the mean energy of the middle 80% of its filled states, over all its element's atoms, and its marks are the means around their 10% and 90% points. Its count includes its share of the bonds, so a formally empty shell has one too.", "Energies are from the Fermi level, and states are counted down to −17 eV. A shell may have gaps between its marks, so its centre is a mean and needn't be a level. Weight in a distant band can pull a mark far out, and the centre too.", "Densities of states are of both spins, and are converged to about 5%, except beside narrow peaks and in dips. Those at the Fermi level are averaged over about 0.1 eV, so beside a steep edge they take in its tail.", "The rest of the states lies in shells that aren't named, such as most elements' outer s, or in no orbital, as between the atoms. Most metals' empty p shells aren't projected on, so their neighbours' counts and shares take in part of that weight.", "The d shell of Sc is wide enough to take in part of the neighbours' states, so its weight in the filled states and at the Fermi level can be too high.", "These states are calculated without spin–orbit coupling, which would split Sb 5p and Se 4p."], "values": {"filled_shells": {"Sc 3d": {"electrons_per_atom": 1.8, "centre_eV": -2.65, "lower_mark_eV": null, "upper_mark_eV": -0.9}, "Sb 5s": {"electrons_per_atom": 1.6, "centre_eV": -9.73, "lower_mark_eV": -10.5, "upper_mark_eV": -8.5}, "Sb 5p": {"electrons_per_atom": 4.0, "centre_eV": -2.86, "lower_mark_eV": -4.6, "upper_mark_eV": -1.6}, "Se 4p": {"electrons_per_atom": 4.8, "centre_eV": -4.59, "lower_mark_eV": -5.3, "upper_mark_eV": -3.0}}, "states_at_the_fermi_level_per_eV_per_atom": 0.23, "mean_states_per_eV_per_atom_in_ranges_from_the_fermi_level": {"−1.5 to 0 eV": 0.21, "−0.3 to 0 eV": 0.19, "0 to 0.3 eV": 0.3, "0 to 1.5 eV": 0.91}, "shares_at_the_fermi_level_percent": {"Sc 3d": 81, "Sb 5p": 12, "Se 4p": 1, "the rest": 6}, "states_at_the_fermi_level_per_eV_per_atom_of_its_element": {"Sc 3d": 0.37, "Sb 5s": 0.001, "Sb 5p": 0.064, "Se 4p": 0.036}}, "structure": {"cell": {"a": 7.132, "b": 12.329, "c": 7.123, "beta": 109.55}, "sites": [["Sc", "4i", 0.2562, 0, 0.7501], ["Sc", "8j", 0.2451, 0.3364, 0.7453], ["Sb", "2a", 0, 0, 0], ["Sb", "4g", 0, 0.3306, 0], ["Sb", "4h", 0, 0.166, 0.5], ["Se", "2d", 0, 0.5, 0.5]], "relaxed_in": "r²SCAN", "starting_structure": "a calculated one from the Alexandria database"}, "ground_state": {"method": "r²SCAN", "program": "our DFT code", "energy_above_hull_meV_per_atom": 3, "magnetic_order": "none"}, "notes_on_the_results": {"notes": ["Part of Sc 3d lies far down, among the s bands, which pull its lower mark down to −6.8 eV, so that isn't given as a value.", "Within 1.5 eV of the Fermi level the density of states, per eV and atom and averaged over about 0.1 eV, is highest (2.17) at the upper end of that range. Within 1.5 eV of the Fermi level it is lowest (0.12) at −0.75 eV."]}, "run_times": {"this_property": ["Our DFT code, r²SCAN single point with density of states (12 atoms, 6×6×6 k-mesh, 1,210-point k-mesh for the density of states): 49 s on 16 vCPUs (AMD EPYC)."]}}